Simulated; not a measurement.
{"formula": "Ge", "crystal": "Ge", "space_group": "Fd-3m", "property": "how much a point defect lowers the lattice thermal conductivity", "of": {"defect": "Cl between the atoms", "charge": 1, "unpaired_electrons": 0, "masses_amu": {"Cl": 35.4}, "1e20_per_cm3_as_percent_of_the_atoms": 0.23}, "method": {"programs": "VASP 6.6.1, with our own scripts for the relaxations and force constants", "steps": ["The defect's spin and starting structure were taken from a separate search of ours in VASP, among several structures. By that search's energies in r²SCAN, set against HSE06's band edges, this is its stable charge for Fermi levels from 0 to 0.76 eV above the valence-band top, in a gap of 0.76 eV.", "The aim was to relax it in r²SCAN in supercells of 64 and 216 sites, and in HSE06 and PBEsol in 64, in a uniform background charge, and to take its force constants from moving the nearby atoms by ±0.02 Å, for its scattering of phonons. The runs have a cutoff of 420 eV and one k-point, away from Γ, but for r²SCAN's relaxation in the small supercell, which has 4 symmetric ones."], "sites_in_the_supercells": {"small": 64, "large": 216}}, "no_result": "Its force constants in r²SCAN, in the small supercell, leave one distortion unstable, but relaxing along that gained under 1 meV. So either its well is too flat for these force constants to resolve, or the single k-point has softened it, and no harmonic scattering rates can be given.", "structure": {"host": {"cell_in_Å": {"r²SCAN": {"a": 5.68}, "HSE06": {"a": 5.675}, "PBEsol": {"a": 5.701}}, "sites_in_r²SCAN": [["Ge", "8a", 0.125, 0.125, 0.125]], "origin_choice": 2, "starting_structure": "a measured one from the Crystallography Open Database"}}, "notes": ["VASP prints its BRMIX warning once in a charged cell's first, rough run, since that starts from neutral atoms' density. That one is harmless."], "run_times": ["r²SCAN relaxation in VASP, 3 runs (65 atoms): 603 to 1,261 s each on 32 vCPUs (AMD EPYC).", "r²SCAN relaxation in VASP, 3 runs (65 atoms): 76 to 125 s each on 16 vCPUs (AMD EPYC, Intel Xeon).", "r²SCAN force constants in VASP, 4 runs (65 atoms): 1,574 to 2,628 s each on 16 vCPUs (AMD EPYC, Intel Xeon).", "the change in the force constants, and the supercell's stability, 2 runs: 1 to 2 s each on 4 vCPUs (AMD EPYC, Intel Xeon)."]}